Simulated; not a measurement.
{"formula": "Bi4Ta2O11", "space_group": "P-1", "property": "point defect", "of": {"defect": "Pb on Bi's site", "site": ["Bi", "2i", 0.0679, 0.0488, 0.3169]}, "method": {"name": "HSE06 supercell at one k-point, with the atoms held where r²SCAN left them after a search in PBEsol, and corrected for its size", "program": "VASP 6.6.1, with our DFT code for the band gap and the permittivities, and pydefect 0.10.1 for the correction", "known_error": "Only two deep acceptors' levels were checked, which were 0.06 and 0.13 eV deeper than measured."}, "notes": ["Spin–orbit coupling is left out, and could move a level in the 6p shell of Pb by half an eV or more, though hardly one in its 6s shell.", "Only the nearest neighbours are listed, so longer bonds may be left out.", "In such a compound of Bi and Ta, HSE06's gap may be too wide as well as too narrow, and the levels' depths err with it.", "The remaining notes are on the crystal's structure and ground state.", "With spin–orbit coupling a gap in r²SCAN is usually too narrow, so it needn't be nearer the real one than the gap without."], "caution": "Some of these results are doubtful; see the notes after them.", "structure": {"cell": {"a": 6.613, "b": 7.668, "c": 9.942, "alpha": 79.01, "beta": 89.57, "gamma": 89.87}, "sites": [["Bi", "2i", 0.0679, 0.0488, 0.3169], ["Bi", "2i", 0.1096, 0.5459, 0.3317], ["Bi", "2i", 0.2491, 0.8732, 0.023], ["Bi", "2i", 0.2644, 0.3749, 0.0196], ["Ta", "2i", 0.4105, 0.2024, 0.6906], ["Ta", "2i", 0.4155, 0.703, 0.6865], ["O", "2i", 0.0408, 0.0875, 0.1049], ["O", "2i", 0.0947, 0.6131, 0.118], ["O", "2i", 0.1316, 0.2576, 0.651], ["O", "2i", 0.1315, 0.6565, 0.673], ["O", "2i", 0.2832, 0.2691, 0.2623], ["O", "2i", 0.2862, 0.8542, 0.2629], ["O", "2i", 0.3428, 0.9464, 0.713], ["O", "2i", 0.3884, 0.1754, 0.8947], ["O", "2i", 0.4123, 0.6335, 0.9014], ["O", "2i", 0.4821, 0.4537, 0.685], ["O", "2i", 0.4941, 0.7823, 0.4998]], "relaxed_in": "r²SCAN", "starting_structure": "a calculated one from the Materials Project"}, "values": {"host_band_gap_eV": 4.06, "stable_charges": null, "transition_levels": [{"charges": "+1/-1", "above_valence_band_eV": null, "below_conduction_band_eV": null}]}, "ground_state": {"method": "r²SCAN", "program": "our DFT code", "energy_above_hull_meV_per_atom": 0, "magnetic_order": "none"}, "notes_on_the_results": {"notes": ["Charges from +1 to −1 were calculated, in a supercell of 68 atoms whose images lie 10.1 Å apart. There, at one mean-value k-point, away from Γ, VASP relaxed nine defect structures with PBEsol, and then, with r²SCAN, the best at each charge that the defect held. A relaxation stops, often at its first step in the second functional, once it is predicted to gain under 4 meV more in the first or 8 meV in the second, and that gain is counted. One that runs out of steps may have up to 50 meV left. The size correction (after Kumagai and Oba) uses a static permittivity of 33 to 89 by axis. Of three sites it is on the one that is lowest at a charge of −1, by 0.17 and 0.26 eV in PBEsol. Its other charges were started only there, and on another site its levels may differ. Of the four sites that Bi has, only three were calculated.", "VASP then ran HSE06 on two of the defect's structures and on the perfect cell, with the atoms held. Those are the states that were stable in r²SCAN or might become so, and the hybrid hasn't tested any other charge. The valence-band top is the perfect cell's highest level, moved by r²SCAN's step from its k-point to the true top, and the gap of 4.1 eV is HSE06's by our DFT code. These values leave out spin–orbit coupling, which narrows the ground state's gap by 0.38 eV.", "The study in r²SCAN has these doubts. At a charge of +1, but for the move of the valence-band top to HSE06's, holes are bound hardly more deeply than in the perfect crystal, if at all, and may lie on the host. So that charge isn't counted. Whether a charge more positive than 0 is stable isn't known, since that turns on an energy that this method can't give. The hybrid ran only on its structures, so a level beside a charge of +1 isn't settled here either.", "As the Fermi level rises through the gap, the defect's charge seems to go from +1 to −1. (+1/−1) isn't settled: at a charge of 0, the search for a trapped hole found only one that has at most a quarter of its orbital on any one atom, and whose depth this method can't give. Such a carrier can still be a small polaron that one atom shares with its neighbours. By r²SCAN or r²SCAN+rVV10, with the self-interaction taken out, most that we examined had over two thirds of their orbital on seven atoms. Whatever that state's energy, the charges +1 and −1 cross 0.74 eV above the valence-band top and 3.32 eV below the conduction-band bottom, so the acceptor level is at least that deep. The charge of +1 may not be stable at all, since the state at a charge of 0 may lie lower.", "Counting from the valence-band top, the study from r²SCAN's energies, in the same gap, has (+1/−1) unsettled at 0.86 eV. Not all of that study's levels are settled.", "At a charge of −1, it has 5 O at 2.28 to 2.73 Å, where Bi had 5 O at 2.08 to 2.66 Å. At a charge of +1, it has 6 O at 2.32 to 2.77 Å, where Bi had 6 O at 2.08 to 2.73 Å.", "The remaining notes are on the crystal's structure and ground state.", "The ground state's band edges weren't searched for again with spin–orbit coupling, so its gap with that may be too wide.", "Without spin–orbit coupling, a wide gap in r²SCAN of an oxide of Bi is typically within about 10% of the measured edge of absorption."]}, "run_times": {"this_property": ["Our DFT code, r²SCAN single point (34 atoms, 18 k-points): 9 s on 16 vCPUs (AMD EPYC).", "Our DFT code, HSE06 single point with band energies (34 atoms, 18 k-points, bands at 2 k-points): 4.4 min on 16 vCPUs (AMD EPYC).", "Our DFT code, r²SCAN single point with band energies (34 atoms, 48 k-points, bands at 4 k-points): 16 s on 16 vCPUs (AMD EPYC).", "Our DFT code, r²SCAN DFPT Γ-point phonons, permittivity and Born charges with their ground state (34 atoms, 18 k-points, further k-points of its own for the field's response): 2.5 min on 16 vCPUs (AMD EPYC).", "pydefect, finite-size charge corrections, 19 runs: 2 to 5 s each on 4 vCPUs, summing to 53 s.", "Its runs, timed or not, include those on the perfect crystal, and the semilocal search for the defect's structures."]}}